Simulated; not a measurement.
{"formula": "LuTe3", "space_group": "Cmcm", "property": "plasma frequency and Fermi velocity", "method": {"name": "r²SCAN+rVV10", "program": "The DFT code and BoltzTraP2 26.3.1", "known_error": "In our tests on 28 metals, its plasma frequencies missed the measured ones by 13% in the median and were mostly too high, most of all in the magnets Fe and FeSn, at 1.7 and 2.6 times the measured."}, "notes": ["BoltzTraP2 interpolated the bands from 1116 irreducible k-points. The sums over the Fermi surface are at 300 K, without spin–orbit coupling. The plasma frequency is Drude's, unscreened. All electrons are taken to have one mean free path λ, which isn't calculated. Correlations that make electrons heavier are left out."], "values": {"plasma_frequency_eV": 6.11, "rms_fermi_velocity_1e5_m_per_s": 14.9, "resistivity_times_mean_free_path_1e-16_ohm_m2": 20.2, "lowest_plasma_frequency_eV": 0.59, "highest_plasma_frequency_eV": 7.67, "resistivity_times_mean_free_path_along_best_axis_1e-16_ohm_m2": 13.0, "resistivity_times_mean_free_path_along_worst_axis_1e-16_ohm_m2": null}, "structure": {"cell": {"a": 4.223, "b": 25.357, "c": 4.346}, "sites": [["Lu", "4c", 0, 0.1709, 0.25], ["Te", "4c", 0, 0.2937, 0.25], ["Te", "4c", 0, 0.5737, 0.25], ["Te", "4c", 0, 0.9262, 0.25]], "relaxed_in": "r²SCAN+rVV10", "starting_structure": "a calculated one from the Materials Project"}, "ground_state": {"method": "r²SCAN+rVV10", "program": "dft", "energy_above_hull_meV_per_atom": 30, "magnetic_order": "none"}, "notes_on_the_results": {"notes": ["The plasma frequency is 7.67 eV along c, 7.28 along a and 0.59 along b, with a root mean square of 6.11. On their own k-mesh, these sums have 0.19 states per eV and atom at the Fermi level.", "The resistivity times λ is 13.0 × 10⁻¹⁶ Ω m² along c, 14.1 along a and 1700 along b, with a harmonic mean of 20.2. A product of over 999 isn't given as a value, since it is only rough, and the k-mesh's noise can make it far too low."]}, "run_times": {"this_property": ["r²SCAN+rVV10 single point with band energies, 7 runs (8 atoms, 243 k-points): from 8 s (bands at 179 k-points) to 36 s (bands at 1,116 k-points) on 16 vCPUs (AMD EPYC), summing to 2.3 min.", "BoltzTraP2, band interpolation and Boltzmann transport, 4 runs (8 atoms, 6 bands): from 8 s (179 irreducible k-points) to 15 s (1,116 irreducible k-points) on 4 vCPUs (AMD EPYC), summing to 41 s.", "Together these used 39 vCPU-minutes."]}}